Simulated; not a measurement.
{"formula": "BaMg2ZnGe", "space_group": "I4mm", "property": "electric field gradients and quadrupole couplings", "method": {"name": "r²SCAN", "program": "dft", "known_error": "In our tests on 74 crystals, 83 quadrupole couplings of various elements lay typically 10% from the measured ones, and within 25% four times in five, though small ones can be far off."}, "notes": ["The gradients are for atoms at rest. Vzz is the tensor's principal value of largest size. A coupling is the size of eQVzz/h, for the isotope's tabulated quadrupole moment Q (Stone, IAEA, INDC(NDS)-0833, 2021)."], "caution": "Some of these results are doubtful; see the notes after them.", "structure": {"cell": {"a": 4.603, "c": 11.886}, "sites": [["Ba", "2a", 0, 0, 0], ["Mg", "4b", 0, 0.5, 0.2426], ["Zn", "2a", 0, 0, 0.3886], ["Ge", "2a", 0, 0, 0.6069]], "relaxed_in": "r²SCAN", "starting_structure": "a calculated one from the Open Quantum Materials Database"}, "values": {"sites": {"Ba": {"Vzz_1e21_V_per_m2": 8.25, "asymmetry": 0.0, "isotope": "137Ba", "quadrupole_coupling_size_MHz": 47.1, "highest_NQR_line_MHz": 23.5}, "Mg": {"Vzz_1e21_V_per_m2": 0.9, "asymmetry": 0.32, "isotope": "25Mg", "quadrupole_coupling_size_MHz": 4.34, "highest_NQR_line_MHz": 1.28}, "Zn": {"Vzz_1e21_V_per_m2": -3.36, "asymmetry": 0.0, "Vzz_axis": "along c (towards a neighbouring Ge)", "isotope": "67Zn", "quadrupole_coupling_size_MHz": 9.92, "highest_NQR_line_MHz": 2.98}, "Ge": {"Vzz_1e21_V_per_m2": 5.06, "asymmetry": 0.0, "isotope": "73Ge", "quadrupole_coupling_size_MHz": 24.0, "highest_NQR_line_MHz": 4.0}}}, "ground_state": {"method": "r²SCAN", "program": "dft", "energy_above_hull_meV_per_atom": 42, "magnetic_order": "none"}, "notes_on_the_results": {"notes": ["At Ba, Mg and Ge, a coarser mesh of k-points may change the gradient by up to a quarter, or by 0.04 × 10²¹ V/m² where it is small."]}, "run_times": {"this_property": ["r²SCAN single point with electric field gradients, 2 runs (5 atoms): 23 s (1,600 k-points) and 40 s (3,087 k-points) on 4 vCPUs (AMD EPYC)."]}}